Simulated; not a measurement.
{"formula": "AuSnAs", "space_group": "C2", "property": "Seebeck coefficient against doping and temperature", "of": {"carriers": "electrons"}, "method": {"name": "Boltzmann equation at a constant relaxation time, on HSE06's bands with spin–orbit coupling, as our own script fitted them to its levels and r²SCAN's", "program": "The DFT code and BoltzTraP2 26.3.1", "known_error": "In our tests on five undoped semimetals at 300 K, it had the wrong sign in two, and missed the measured coefficients by 8 to 79 μV/K, while it gave another, Fe₂VAl, a false gap of about 1 eV. In later tests with the DFT code on ScAs and WSi₂, whose bands overlap by over 1 eV, it had the right signs, and missed their small coefficients by up to 7 μV/K. In our tests on 16 doped crystals with gaps under 1 eV in r²SCAN, it missed 66 measured coefficients by 20 μV/K in the median, and nine in ten by under 70."}, "notes": ["BoltzTraP2 interpolated the bands from 609 k-points that symmetry leaves distinct, and misses further points near the edges by about 3 meV.", "Each mass is that of one parabolic band with as many electrons and the same conductivity or Seebeck coefficient. Those are of the electrons alone, and count the undoped crystal's own among them.", "The values without an axis are for grains of all orientations side by side. In so low a symmetry the axes are the conductivity's principal ones, which are found anew at each doping and temperature.", "While one sign of carrier conducts, the coefficient depends on how the relaxation time changes with energy, and not on its length. The second set of values has scattering in proportion to the density of states, which in doped crystals missed measurements by more, nearly always falling short, and sometimes had the wrong sign.", "Doping only moves the Fermi level in the static crystal's bands, which is crude at 10²¹ per cm³. Phonon drag and polarons are left out, and whether the crystal can be so doped or so heated isn't calculated."], "caution": "Some of these results are doubtful; see the notes after them.", "values": {"net_doping_per_cm3": [1e+18, 1e+19, 1e+20, 1e+21], "seebeck_coefficient_microvolt_per_K": {"300 K": [-347, -241, -121, -41], "600 K": [-78, -247, -205, -77], "900 K": [-38, -91, -231, -106]}, "seebeck_coefficient_with_scattering_by_density_of_states_microvolt_per_K": {"300 K": [-188, -122, -32, -17], "600 K": [57, -54, -85, -37], "900 K": [50, 30, -86, -58]}, "seebeck_coefficient_by_axis_microvolt_per_K": {"best conducting": {"300 K": [-334, -237, -121, -45], "600 K": [-7, -216, -208, -82], "900 K": [20, -37, -227, -112]}, "second": {"300 K": [-380, -254, -124, -33], "600 K": [-161, -286, -203, -66], "900 K": [-100, -148, -233, -97]}, "third": {"300 K": [-318, -222, -109, -49], "600 K": [-181, -254, -200, -86], "900 K": [-160, -188, -239, -114]}}, "conductivity_over_relaxation_time_1e18_per_ohm_m_s": {"300 K": [0.17, 1.5, 13, 85], "600 K": [1.2, 1.8, 11, 81], "900 K": [4.5, 4.6, 11, 77]}, "conductivity_over_relaxation_time_by_axis_1e18_per_ohm_m_s": {"best conducting": {"300 K": [0.26, 2.1, 19, 130], "600 K": [2.1, 2.6, 16, 120], "900 K": [7.7, 7.6, 16, 120]}, "second": {"300 K": [0.18, 1.6, 16, 95], "600 K": [1.2, 1.9, 14, 89], "900 K": [4.3, 4.6, 12, 83]}, "third": {"300 K": [0.082, 0.66, 5.0, 32], "600 K": [0.44, 0.69, 4.3, 31], "900 K": [1.4, 1.5, 4.1, 30]}}, "undoped_seebeck_coefficient_microvolt_per_K": {"300 K": -59, "600 K": -48, "900 K": -32}, "undoped_seebeck_coefficient_with_scattering_by_density_of_states_microvolt_per_K": {"300 K": 100, "600 K": 69, "900 K": 52}, "undoped_seebeck_coefficient_by_axis_microvolt_per_K": {"best conducting": {"300 K": 15, "600 K": 25, "900 K": 26}, "second": {"300 K": -156, "600 K": -133, "900 K": -94}, "third": {"300 K": -131, "600 K": -166, "900 K": -156}}, "undoped_conductivity_over_relaxation_time_1e18_per_ohm_m_s": {"300 K": 0.084, "600 K": 1.2, "900 K": 4.5}, "undoped_conductivity_over_relaxation_time_by_axis_1e18_per_ohm_m_s": {"best conducting": {"300 K": 0.14, "600 K": 2.1, "900 K": 7.7}, "second": {"300 K": 0.076, "600 K": 1.2, "900 K": 4.3}, "third": {"300 K": 0.039, "600 K": 0.43, "900 K": 1.4}}, "undoped_carriers_of_each_sign_per_cm3": {"300 K": 2.9e+17, "600 K": 5.1e+18, "900 K": 2.2e+19}, "fermi_level_above_the_conduction_band_bottom_eV": {"300 K": [-0.04, 0.02, 0.12, 0.31], "600 K": [-0.09, -0.05, 0.08, 0.3], "900 K": [-0.11, -0.09, 0.02, 0.28]}, "conductivity_mass_in_electron_masses": {"300 K": [0.19, 0.19, 0.21, 0.33], "600 K": [0.23, 0.23, 0.25, 0.35], "900 K": [0.27, 0.27, 0.28, 0.37]}, "seebeck_mass_in_electron_masses": {"300 K": [0.55, 0.63, 0.98, 1.4], "600 K": [0.94, 0.96, 1.1, 1.3], "900 K": [1.1, 1.1, 1.2, 1.3]}, "highest_power_factor_over_relaxation_time_1e10_W_per_m_K2_s": {"300 K": 21, "600 K": 59, "900 K": 96}, "doping_at_that_power_factor_per_cm3": {"300 K": 2e+20, "600 K": 4e+20, "900 K": 5e+20}, "seebeck_coefficient_at_that_power_factor_microvolt_per_K": {"300 K": -90, "600 K": -130, "900 K": -146}, "with_a_coefficient_of_at_least_100_microvolt_per_K": {"highest_power_factor_over_relaxation_time_1e10_W_per_m_K2_s": {"300 K": 21}, "doping_at_that_power_factor_per_cm3": {"300 K": 2e+20}, "seebeck_coefficient_at_that_power_factor_microvolt_per_K": {"300 K": -100}}, "gap_of_these_bands_eV": 0.14}, "structure": {"cell": {"a": 7.598, "b": 6.555, "c": 6.638, "beta": 117.62}, "sites": [["Au", "4c", 0.2458, 0, 0.2641], ["Sn", "4c", 0.2072, 0.3724, 0.087], ["As", "4c", 0.1818, 0.142, 0.5786]], "relaxed_in": "r²SCAN+rVV10", "starting_structure": "a calculated one, made by putting other elements into a structure from the Materials Project or the Crystallography Open Database and relaxing it with the learned potential PET-OMat"}, "ground_state": {"method": "r²SCAN+rVV10", "program": "dft", "energy_above_hull_meV_per_atom": 24, "magnetic_order": "none"}, "notes_on_the_results": {"notes": ["The bands are r²SCAN's, corrected by a fit to HSE06's own levels at 45 k-points. Near the edges the fit misses a point that is left out of it by about 8 meV, on average.", "The bands have a gap of 0.14 eV, against a gap of 0.04 eV in r²SCAN with spin–orbit coupling. A narrow gap or an overlap can change much with the method, and these results with it. HSE06 was made self-consistent on a thin k-mesh, which can widen a narrow gap by about 0.05 eV.", "Within 0.3 eV of their bottom, the conduction bands have minima at a point near k = (0.26, 0.62, −0.47) (4 valleys, in one spin–orbit branch), at a point near k = (0.26, 0.62, −0.45) (4 valleys, in one spin–orbit branch, 0.06 eV higher), at a point near k = (0.35, 0.42, −0.53) (4 valleys, in one spin–orbit branch, 0.06 eV higher), at a point near k = (0.17, 0, 0.1) (2 valleys, in one spin–orbit branch, 0.10 eV higher) and further off at other points. Here k is in the reciprocal axes of the conventional cell. Valleys with a barrier of under 15 meV between them count as one. Where the coupling parts the spins, a valley that is named for a point may lie beside it.", "If the real crystal has a gap, even HSE06 may leave it too narrow or closed, since the structure was relaxed without one, which can move the bonds that set it.", "The undoped crystal's own electrons and holes change the coefficient by 10 μV/K or more up to 10¹⁸ per cm³ at 300 K, up to 10¹⁹ at 600 K and up to 10²⁰ at 900 K, and the second set's often at heavier doping and lower temperature too. Those values hang on the gap, and on giving electrons and holes the same relaxation time.", "The undoped values hang on the gap, and the coefficient above all on the assumption that electrons and holes have the same relaxation time. At 300, 600 and 900 K the two sets disagree even in its sign, so the bands alone don't settle it.", "The highest power factor is sought among the dopings of 10¹⁷ to 10²¹ per cm³ that give the coefficient the carriers' own sign, and leave the Fermi level within 0.5 eV of the gap. At 300 K its coefficient is under 100 μV/K in size, so the carriers' own conduction of heat would leave a poor thermoelectric.", "The remaining notes are on the crystal's structure and ground state.", "The crystal lies 24 meV per atom above another structure of this formula, one from our own calculations in space group P2_13.", "The ground state's bands, in r²SCAN+rVV10, touch or overlap only slightly, and that functional can close a real gap."]}, "run_times": {"this_property": ["r²SCAN single point, 2 runs (6 atoms): 9 s (60 k-points) and 18 s (240 k-points) on 4 vCPUs (AMD EPYC).", "r²SCAN single point with band energies (6 atoms, 144 k-points, bands at 238 k-points): 13 s on 16 vCPUs (AMD EPYC).", "r²SCAN single point with band energies, 3 runs (6 atoms, 144 k-points): from 16 s (bands at 34 k-points) to 23 s (bands at 83 k-points) on 4 vCPUs (AMD EPYC), summing to 57 s.", "r²SCAN+SOC single point with band energies, 8 runs (6 atoms, 147 k-points): from 14 s (bands at 13 k-points) to 34 s (bands at 151 k-points) on 16 vCPUs (AMD EPYC), summing to 3.2 min.", "Gaussian-process model of a hybrid's correction to the bands, 3 runs: 2 s each on 4 vCPUs (AMD EPYC), summing to 6 s.", "HSE06+SOC single point with band energies, 2 runs (6 atoms, 32 k-points, light settings): 69 s (bands at 14 k-points) and 93 s (bands at 18 k-points) on 16 vCPUs (AMD EPYC).", "BoltzTraP2, band interpolation and Boltzmann transport (6 atoms, 10 bands, 609 irreducible k-points): 10 s on 4 vCPUs (AMD EPYC).", "BoltzTraP2, band interpolation and search for valleys (6 atoms, 10 bands, 609 irreducible k-points): 5 s on 4 vCPUs (AMD EPYC).", "Together these used 1.8 vCPU-hours."]}}